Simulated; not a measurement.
{"formula": "Ag4Mo5O17", "space_group": "P-1", "property": "refractive index and optical absorption", "method": {"name": "r²SCAN by independent particles, moved to HSE06's gap, without excitons, local fields, phonons or spin–orbit coupling", "program": "dft", "known_error": "In our tests on 54 crystals with direct gaps over 1.2 eV, it missed the refractive index measured below the gap by 3% on average, while Abbe numbers were about a quarter too high, and absorption near the edge was often only half the measured."}, "notes": ["The onsets share the error of HSE06's gap. In our tests on 25 oxides of early transition metals to which it gave 2 to 4 eV, HSE06 missed the measured gap, mostly an edge of absorption, by 0.4 eV on average, and was usually too wide.", "The remaining notes are on the crystal's structure and ground state.", "r²SCAN puts Cu's and Ag's filled d levels too high, so such a compound's gap is typically 0.8 to 1.5 eV too narrow, and can close."], "values": {"refractive_index_at_long_wavelengths": 2.32, "electronic_permittivity": 5.38, "refractive_index_at_589_nm": 2.46, "refractive_index_at_589_nm_by_polarisation": {"at 44° from c": 2.41, "at 47° from c": 2.43, "at 27° from b": 2.54}, "birefringence_at_long_wavelengths": 0.121, "birefringence_at_589_nm": 0.138, "abbe_number": 11, "onset_of_direct_absorption_at_1_per_μm_eV": 2.95, "onset_above_band_gap_eV": 0.18, "onset_of_direct_absorption_at_10_per_μm_eV": 3.36, "direct_absorption_at_589_nm_per_μm": 0, "efficiency_of_an_ideal_solar_cell_0.5_μm_thick_by_direct_absorption_percent": 5.2}, "structure": {"cell": {"a": 7.255, "b": 9.674, "c": 11.415, "alpha": 108.03, "beta": 92.97, "gamma": 106.81}, "sites": [["Ag", "2i", 0.0476, 0.2896, 0.0809], ["Ag", "2i", 0.1741, 0.8949, 0.2727], ["Ag", "2i", 0.2127, 0.7707, 0.5325], ["Ag", "2i", 0.3086, 0.4786, 0.4068], ["Mo", "2i", 0.157, 0.4499, 0.6818], ["Mo", "2i", 0.268, 0.0459, 0.8509], ["Mo", "2i", 0.3635, 0.1861, 0.6208], ["Mo", "2i", 0.375, 0.628, 0.0265], ["Mo", "2i", 0.4913, 0.2128, 0.1908], ["O", "2i", 0.0359, 0.4893, 0.2644], ["O", "2i", 0.0641, 0.0921, 0.8942], ["O", "2i", 0.0982, 0.3956, 0.5172], ["O", "2i", 0.1128, 0.267, 0.7028], ["O", "2i", 0.1684, 0.6733, 0.0642], ["O", "2i", 0.2284, 0.8623, 0.8626], ["O", "2i", 0.2305, 0.0077, 0.679], ["O", "2i", 0.2301, 0.1006, 0.4738], ["O", "2i", 0.28, 0.2565, 0.2192], ["O", "2i", 0.331, 0.4428, 0.0318], ["O", "2i", 0.3392, 0.5891, 0.8501], ["O", "2i", 0.3383, 0.6624, 0.6649], ["O", "2i", 0.4105, 0.8418, 0.3975], ["O", "2i", 0.4314, 0.3921, 0.646], ["O", "2i", 0.439, 0.0264, 0.1986], ["O", "2i", 0.4493, 0.1665, 0.0079], ["O", "2i", 0.4458, 0.2482, 0.8285]], "relaxed_in": "r²SCAN", "starting_structure": "a guess, made by putting other elements into another crystal's structure, and relaxing or resizing it with learned potentials"}, "ground_state": {"method": "r²SCAN", "program": "dft", "energy_above_hull_meV_per_atom": 0, "magnetic_order": "none"}, "notes_on_the_results": {"notes": ["Every transition is moved up by 1.00 eV, which makes the least direct gap 2.77 eV, as in HSE06. That is also its band gap.", "The transition across r²SCAN's least direct gap, at Γ, is forbidden or nearly so: its Kane energy 2|p|²/m is under 0.01 eV. The first transition at that point whose mean Kane energy is 1 eV or more lies 2.59 eV higher.", "Some polarisation reaches 1 per μm at 2.89 eV, and at 3.03 eV all of them do, a spread of 0.14 eV. The first polarisation lies at 10° from b and the last at 46° from c, 89° apart.", "Up to 10 eV, the mean ε₂, smoothed by 0.1 eV, has peaks of 5.0 at 4.4 eV and 5.3 at 6.2 eV.", "Sunlight (AM1.5G) offers 3.4 mA/cm² above the band gap of 2.77 eV, of which a film 500 nm thick on a mirror, with no reflection at its front, absorbs 2.3. With only the radiative loss of a perfect absorber with that gap, a film's efficiency would be 5.2%."]}, "run_times": {"this_property": ["HSE06 single point with band energies (52 atoms, 12 k-points, bands at 8 k-points): 99 s on 32 vCPUs (Intel Xeon).", "r²SCAN single point with independent-particle optics (52 atoms, 30 k-points, 452 bands, k·p interpolation between the k-points): 82 s on 16 vCPUs (AMD EPYC).", "r²SCAN single point with independent-particle optics (52 atoms, 30 k-points, 1 k-point for the optics, 123 empty bands): 43 s on 16 vCPUs (AMD EPYC).", "Together these used 86 vCPU-minutes."]}}